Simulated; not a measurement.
{"formula": "SrPbCl4", "space_group": "I4_1/amd", "property": "band gap", "method": {"name": "HSE06, without phonons or spin–orbit coupling, but for the values that name the coupling", "program": "dft", "known_error": "In our tests on ten halides of Tl or Pb, HSE06 without spin–orbit coupling missed the measured gap by 0.3 eV on average, either way."}, "notes": ["HSE06's band edges were sought on its k-mesh, at points where the ground state's bands lie at or near their edges, and where its own levels pointed to a narrower gap. So a place that symmetry doesn't fix is usually taken from those bands, and is only rough.", "The change that spin–orbit coupling makes to the gap is from HSE06 made self-consistent with it.", "In our tests on five halides of Tl or Pb, HSE06's gap with the coupling was 0.4 to 1.0 eV narrower than the measured one.", "Coordinates of k are in the reciprocal axes of the conventional cell."], "values": {"band_gap_eV": 5.03, "gap_type": "indirect", "valence_top_at": "zone-boundary point k = (0.5, 0.5, 0.5)", "conduction_bottom_at": "near k = (0.5, 0, 0)", "least_direct_gap_eV": 5.37, "least_direct_gap_at": "near k = (0.5, 0, 0)", "band_gap_with_spin_orbit_eV": 4.3, "least_direct_gap_with_spin_orbit_eV": 4.69}, "structure": {"origin_choice": 2, "cell": {"a": 6.954, "c": 13.906}, "sites": [["Sr", "4a", 0, 0.75, 0.125], ["Pb", "4b", 0, 0.25, 0.375], ["Cl", "16f", 0.2495, 0, 0]], "relaxed_in": "r²SCAN+rVV10", "starting_structure": "a calculated one from the Alexandria database"}, "ground_state": {"method": "r²SCAN+rVV10", "program": "dft", "energy_above_hull_meV_per_atom": 20, "band_gap_eV": 4.4, "band_gap_with_spin_orbit_eV": 3.67, "magnetic_order": "none"}, "run_times": {"this_property": ["HSE06 single point with band energies, 2 runs (12 atoms, 16 k-points): 12 s (bands at 3 k-points) and 19 s (bands at 1 k-point) on 16 vCPUs (Intel Xeon).", "HSE06+SOC single point with band energies (12 atoms, 16 k-points, bands at 1 k-point): 56 s on 16 vCPUs (Intel Xeon).", "Together these used 23 vCPU-minutes."]}}